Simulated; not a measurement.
{"material": "amorphous SiO₂/largely crystalline HfO₂ with an oxide layer of 50% Al and 50% Ge", "family": "dipole layers between amorphous silica and largely crystalline hafnia", "design": {"dopant": "Ge", "codopant": "Al", "share": 50}, "added_cations_1e14_per_cm2": {"Al": 3.63, "Ge": 3.63}, "method": "Learned potentials made this structure. NEP89 quenched the two films, and PET-MAD relaxed them, and then, with every mass set to 25 u, melted the middle of the stack at 5000 K, held it at 3200 K for 4.5 ps, cooled it to 1400 K in 9 ps and then to 100 K, and relaxed it. r²SCAN at 500 eV (PAW, Γ point, dipole correction) then relaxed it for up to 12 steps, towards 0.12 eV/Å. Atoms tagged 0 stayed where the potentials put them, and those tagged 2 moved as one body. The undoped stacks' and crystalline oxides' values were calculated beforehand in the DFT code, with the same PAW files. A threshold shift is the vacuum step of a blank, which is the same stack with a layer of HfO₂, less this stack's.", "check_against_measurements": "This method missed its check: for six elements, differences between mean shifts were 0.32 V off, where 0.25 was allowed and predicting no change gives 0.44. That supports a large change's direction, and not its size. The other quantities are unchecked. Measured with Al alone, in other stacks: +40 mV for each 10¹⁴/cm² (Suarez-Segovia et al., IEEE Electron Device Letters), and +0.12 V for 0.56 nm of its oxide (Zheng et al., IEEE Transactions on Electron Devices, 2022). No measured shift was compared for Ge.", "limits": "There is no silicon channel, gate metal or fixed charge, and the layer was put at the interface by hand. The potentials have no explicit long-range electrostatics. PET-MAD's energies favour large dipoles more than r²SCAN's do, so it probably exaggerates differences between layers. The slab's free faces can set its gap. The melt's height is fixed by an assumed volume for each oxide, which the added thickness mostly repeats.", "note": "This is one small glass. Its step scatters from glass to glass by 0.6 to 1.2 V, depending on the layer, so only the mean of many is a prediction. A state's shares are as the DFT code divides it among the atoms, and another division would give other shares.", "zero_of_the_shifts": "The blank only adds HfO₂ to HfO₂, which should shift nothing, yet its vacuum step lies 0.26 ± 0.05 V from that of the stack with no layer, for an unknown cause. So the zero of these shifts is unsure by about that much, and those from the blank were mostly more negative than the measured ones.", "threshold_shift_of_all_cells_V": {"mean": 0.237, "standard_error": 0.084, "cells": 124, "mean_from_the_stack_with_no_layer": 0.502}, "r2SCAN": {"vacuum_step_hafnia_less_silica_eV": -1.286, "slab_gap_eV": 3.969, "highest_filled_state_shares": {"O": 0.94, "Si": 0.0, "Hf": 0.05, "Ge": 0.01, "Al": 0.0}, "lowest_empty_state_shares": {"O": 0.44, "Si": 0.01, "Hf": 0.49, "Ge": 0.05, "Al": 0.02}, "threshold_shift_V": -0.234, "largest_force_left_eV_per_angstrom": 0.118, "dopants": {"Al": {"effective_coordination_number": 4.18, "oxygen_bond_angstrom": 1.814, "share_of_its_oxygens_on_Si": 0.18, "share_of_its_oxygens_on_Hf": 0.76}, "Ge": {"effective_coordination_number": 4.06, "oxygen_bond_angstrom": 1.773, "share_of_its_oxygens_on_Si": 0.25, "share_of_its_oxygens_on_Hf": 0.62}}, "Si_O_Si_bridges": 43, "oxygens_on_one_Si": 10, "O_O_bonds": 0}, "structure_from_the_learned_potentials": {"cell_angstrom": [10.5, 10.5, 29.0], "elements": "O Si O Si O O O Si O O Si Si O O Si Si O Si O Si O O O O O O Si O O Si Si O Si O O O O O O O O O Si O Si Si Si Si O O O O O O O O Si Si O O O O Si Si O O Si O O O O Si O O Hf O Hf O O O O O O O Hf Hf O Hf O O O O O O O O O O O Hf O Hf O O O Hf Hf O Hf O Hf O O O O Hf O O O O O Hf Hf Hf O Hf O Hf O O O O O Hf Hf O Hf Hf Hf O Hf O Hf O O O O O O O Ge Ge Al O O Ge O O O Al Al O Ge O O Al", "tags": "1001101011100111000101100011100111001000000110010111100010001011001111101211211111111112221221112222222121112221222121212221111122212112222111221111111111111111111111", "positions_angstrom": [[5.971, 1.972, 12.66], [8.084, 5.656, 6.86], [2.458, 1.23, 8.056], [1.782, 0.67, 12.255], [4.241, 6.338, 10.206], [4.621, 7.228, 5.765], [2.146, 3.21, 10.15], [8.967, 0.831, 7.445], [3.756, 6.888, 12.92], [6.131, 8.017, 10.754], [2.259, 3.503, 11.761], [7.81, 8.662, 7.062], [7.625, 8.585, 8.695], [8.333, 6.61, 10.927], [3.273, 6.188, 11.473], [6.613, 9.223, 9.794], [8.011, 5.58, 8.489], [2.859, 3.557, 6.027], [8.404, 7.239, 6.533], [7.204, 7.356, 11.793], [5.014, 1.647, 7.503], [7.932, 8.518, 12.653], [8.207, 2.086, 10.905], [6.356, 9.006, 6.43], [0.539, 3.223, 8.225], [4.599, 8.04, 8.229], [6.62, 2.478, 11.273], [9.532, 4.43, 10.42], [6.38, 6.427, 12.817], [5.016, 5.669, 6.179], [3.93, 6.607, 8.655], [7.278, 10.263, 10.839], [1.25, 7.371, 9.514], [3.418, 4.627, 11.844], [9.648, 1.973, 6.496], [4.716, 5.544, 7.757], [1.266, 0.642, 10.698], [10.43, 6.488, 9.213], [6.643, 5.344, 6.095], [5.637, 10.237, 9.018], [2.336, 6.854, 8.413], [2.965, 3.714, 7.639], [6.07, 1.26, 8.65], [7.07, 4.057, 11.512], [5.197, 6.639, 13.872], [10.417, 3.417, 6.706], [4.815, 8.59, 6.699], [8.375, 9.946, 11.997], [9.85, 0.458, 8.739], [9.728, 9.67, 11.136], [8.343, 0.561, 13.122], [2.741, 9.932, 12.673], [1.877, 6.93, 11.011], [3.967, 4.629, 5.432], [7.546, 1.38, 8.003], [0.984, 8.976, 9.304], [5.846, 2.174, 14.27], [3.644, 0.997, 6.914], [3.87, 9.921, 6.484], [9.304, 4.615, 6.475], [2.61, 2.074, 12.403], [1.226, 3.705, 5.724], [9.049, 5.817, 9.72], [8.651, 3.568, 11.429], [8.76, 9.914, 6.657], [3.258, 1.998, 5.668], [0.162, 10.227, 9.937], [5.217, 5.497, 14.988], [5.762, 2.196, 9.945], [9.318, 3.277, 12.874], [0.52, 0.757, 13.238], [2.073, 2.758, 8.591], [0.761, 9.499, 17.197], [3.416, 9.099, 21.746], [3.633, 1.285, 16.016], [3.644, 8.807, 18.448], [1.664, 7.985, 22.031], [1.833, 0.133, 19.636], [7.912, 10.477, 18.587], [9.966, 3.96, 17.427], [6.829, 3.347, 14.892], [9.291, 5.381, 19.47], [9.352, 0.324, 15.566], [1.702, 3.357, 19.771], [3.793, 0.188, 19.53], [3.547, 6.921, 19.367], [2.727, 2.847, 17.135], [10.414, 0.072, 23.134], [8.663, 4.169, 23.56], [5.162, 4.169, 23.568], [7.919, 7.657, 19.243], [8.666, 1.364, 23.509], [1.666, 9.423, 23.558], [7.523, 5.366, 16.999], [2.667, 5.551, 18.08], [1.628, 7.48, 19.862], [10.413, 9.099, 21.745], [8.663, 9.421, 23.56], [5.163, 6.612, 23.51], [3.415, 5.319, 23.136], [10.411, 1.322, 21.55], [3.416, 0.068, 23.137], [1.661, 6.613, 23.503], [8.521, 2.648, 19.946], [1.66, 1.365, 23.507], [10.198, 3.576, 19.4], [10.237, 7.179, 19.186], [6.368, 9.203, 17.162], [6.914, 0.07, 23.136], [3.416, 3.849, 21.745], [8.662, 2.734, 22.034], [7.134, 2.051, 17.428], [6.91, 3.85, 21.747], [3.416, 1.322, 21.554], [5.164, 9.42, 23.564], [7.513, 0.366, 16.552], [6.908, 6.573, 21.554], [5.439, 7.741, 19.945], [6.911, 9.101, 21.744], [9.918, 9.14, 19.312], [10.414, 6.572, 21.55], [8.662, 7.985, 22.034], [6.912, 5.318, 23.138], [4.594, 8.308, 16.69], [1.318, 4.62, 15.545], [3.717, 3.75, 18.73], [5.288, 6.742, 17.725], [2.881, 8.592, 14.138], [1.667, 4.171, 23.56], [3.415, 6.572, 21.553], [5.167, 1.363, 23.512], [4.986, 2.44, 19.841], [8.665, 6.61, 23.504], [0.838, 2.723, 16.605], [6.571, 6.117, 19.18], [10.415, 3.847, 21.745], [5.164, 7.982, 22.035], [1.666, 2.734, 22.033], [10.415, 5.319, 23.133], [4.317, 2.522, 14.655], [6.878, 1.568, 19.346], [5.066, 8.065, 14.61], [5.163, 2.732, 22.037], [6.912, 1.324, 21.552], [5.75, 10.303, 19.777], [1.121, 4.292, 12.672], [10.242, 2.729, 14.921], [9.413, 5.412, 14.798], [1.595, 1.022, 15.712], [0.95, 8.827, 14.542], [6.203, 4.506, 16.086], [0.42, 10.407, 18.684], [1.776, 6.036, 16.569], [5.159, 3.942, 17.341], [0.073, 6.548, 17.239], [0.478, 10.1, 15.592], [4.302, 0.913, 17.807], [4.783, 5.211, 19.732], [0.026, 1.594, 18.185], [9.297, 5.383, 16.566], [9.584, 1.594, 13.705], [3.564, 9.816, 15.556], [0.059, 4.303, 14.092], [6.104, 0.806, 15.149], [2.84, 7.244, 15.862], [6.818, 9.09, 19.0]]}, "structure_after_r2SCAN": {"cell_angstrom": [10.5, 10.5, 29.0], "elements": "O Si O Si O O O Si O O Si Si O O Si Si O Si O Si O O O O O O Si O O Si Si O Si O O O O O O O O O Si O Si Si Si Si O O O O O O O O Si Si O O O O Si Si O O Si O O O O Si O O Hf O Hf O O O O O O O Hf Hf O Hf O O O O O O O O O O O Hf O Hf O O O Hf Hf O Hf O Hf O O O O Hf O O O O O Hf Hf Hf O Hf O Hf O O O O O Hf Hf O Hf Hf Hf O Hf O Hf O O O O O O O Ge Ge Al O O Ge O O O Al Al O Ge O O Al", "tags": "1001101011100111000101100011100111001000000110010111100010001011001111101211211111111112221221112222222121112221222121212221111122212112222111221111111111111111111111", "positions_angstrom": [[6.014, 1.867, 12.589], [8.084, 5.656, 6.86], [2.458, 1.23, 8.056], [1.825, 0.646, 12.216], [4.258, 6.322, 10.192], [4.621, 7.228, 5.765], [2.182, 3.202, 10.132], [8.967, 0.831, 7.445], [3.811, 6.85, 12.879], [6.141, 7.994, 10.729], [2.286, 3.502, 11.726], [7.81, 8.662, 7.062], [7.625, 8.585, 8.695], [8.382, 6.596, 10.906], [3.288, 6.163, 11.451], [6.609, 9.22, 9.788], [8.011, 5.58, 8.489], [2.859, 3.557, 6.027], [8.404, 7.239, 6.533], [7.235, 7.328, 11.742], [5.014, 1.647, 7.503], [7.945, 8.478, 12.631], [8.235, 2.032, 10.824], [6.356, 9.006, 6.43], [0.539, 3.223, 8.225], [4.599, 8.04, 8.229], [6.662, 2.435, 11.231], [9.542, 4.386, 10.369], [6.431, 6.336, 12.711], [5.016, 5.669, 6.179], [3.93, 6.607, 8.655], [7.26, 10.243, 10.854], [1.25, 7.37, 9.512], [3.462, 4.604, 11.825], [9.648, 1.973, 6.496], [4.716, 5.544, 7.757], [1.26, 0.649, 10.676], [10.43, 6.488, 9.213], [6.643, 5.344, 6.095], [5.637, 10.237, 9.018], [2.336, 6.854, 8.413], [2.965, 3.714, 7.639], [6.07, 1.26, 8.65], [7.132, 3.994, 11.522], [5.277, 6.592, 13.774], [10.417, 3.417, 6.706], [4.815, 8.59, 6.699], [8.374, 9.918, 11.992], [9.85, 0.458, 8.739], [9.718, 9.654, 11.114], [8.37, 0.527, 13.124], [2.841, 9.94, 12.579], [1.896, 6.92, 11.002], [3.967, 4.629, 5.432], [7.546, 1.38, 8.003], [0.984, 8.976, 9.304], [5.903, 2.169, 14.177], [3.644, 0.997, 6.914], [3.87, 9.921, 6.484], [9.304, 4.615, 6.475], [2.582, 2.082, 12.404], [1.226, 3.705, 5.724], [9.067, 5.786, 9.705], [8.704, 3.491, 11.389], [8.76, 9.914, 6.657], [3.258, 1.998, 5.668], [0.157, 10.223, 9.929], [5.348, 5.488, 14.923], [5.762, 2.206, 9.925], [9.414, 3.167, 12.797], [0.576, 0.626, 13.22], [2.073, 2.758, 8.591], [0.844, 9.469, 17.103], [3.715, 9.082, 21.572], [3.857, 1.266, 15.95], [3.849, 8.741, 18.281], [1.962, 7.968, 21.858], [1.974, -0.032, 19.586], [8.118, 10.393, 18.376], [10.184, 3.908, 17.299], [6.959, 3.312, 14.721], [9.563, 5.352, 19.313], [9.524, 0.348, 15.439], [1.995, 3.273, 19.62], [3.924, -0.014, 19.442], [3.786, 6.814, 19.195], [2.917, 2.936, 16.889], [10.713, 0.055, 22.961], [8.962, 4.152, 23.387], [5.461, 4.152, 23.394], [8.092, 7.586, 18.922], [8.964, 1.347, 23.336], [1.965, 9.406, 23.384], [7.718, 5.287, 16.892], [2.897, 5.478, 17.909], [1.882, 7.422, 19.688], [10.712, 9.082, 21.571], [8.961, 9.404, 23.387], [5.462, 6.595, 23.337], [3.714, 5.302, 22.963], [10.71, 1.305, 21.376], [3.715, 0.052, 22.963], [1.96, 6.596, 23.33], [8.805, 2.611, 19.781], [1.959, 1.348, 23.333], [10.479, 3.53, 19.258], [10.491, 7.138, 19.006], [6.469, 9.214, 16.998], [7.213, 0.053, 22.963], [3.715, 3.832, 21.572], [8.961, 2.717, 21.861], [7.36, 2.011, 17.288], [7.209, 3.833, 21.573], [3.714, 1.306, 21.381], [5.463, 9.403, 23.39], [7.667, 0.335, 16.413], [7.207, 6.556, 21.381], [5.69, 7.716, 19.758], [7.21, 9.084, 21.571], [10.07, 9.063, 19.249], [10.712, 6.555, 21.376], [8.961, 7.968, 21.86], [7.211, 5.301, 22.965], [4.782, 8.201, 16.517], [1.465, 4.604, 15.362], [3.982, 3.594, 18.562], [5.512, 6.675, 17.547], [3.028, 8.604, 14.044], [1.965, 4.154, 23.386], [3.714, 6.556, 21.379], [5.466, 1.346, 23.339], [5.435, 2.562, 19.724], [8.964, 6.594, 23.331], [1.051, 2.682, 16.454], [6.817, 6.04, 18.988], [10.714, 3.83, 21.572], [5.463, 7.965, 21.862], [1.964, 2.717, 21.859], [10.714, 5.302, 22.96], [4.388, 2.561, 14.545], [7.14, 1.52, 19.222], [5.232, 8.053, 14.446], [5.462, 2.715, 21.863], [7.211, 1.307, 21.379], [5.947, 10.297, 19.591], [1.123, 4.35, 12.52], [10.434, 2.691, 14.799], [9.499, 5.355, 14.703], [1.809, 0.967, 15.606], [1.112, 8.778, 14.477], [6.396, 4.472, 15.943], [0.554, 10.36, 18.611], [1.991, 5.96, 16.418], [5.387, 3.832, 17.167], [0.305, 6.487, 17.076], [0.649, 10.09, 15.485], [4.243, 1.122, 17.898], [5.005, 5.158, 19.532], [0.275, 1.56, 18.09], [9.496, 5.332, 16.47], [9.666, 1.51, 13.704], [3.743, 9.79, 15.485], [0.16, 4.277, 13.994], [6.084, 0.843, 15.151], [3.026, 7.193, 15.71], [6.975, 9.026, 18.814]]}, "run_times": ["melt and quench of 2 cells with the learned potential PET-MAD, 64 runs (166 atoms): 2,075 to 5,449 s each on 4 vCPUs (AMD EPYC, Intel Xeon).", "r²SCAN relaxation, 128 runs (166 atoms): 101 to 726 s each on 16 vCPUs (AMD EPYC, Intel Xeon).", "HSE06 single point, 4 runs (166 atoms): 355 to 490 s each on 16 vCPUs (AMD EPYC)."]}